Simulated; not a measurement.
{"formula": "Y2IrSn6", "space_group": "Cmmm", "property": "electric field gradients and quadrupole couplings", "method": {"name": "r²SCAN", "program": "dft", "known_error": "These runs use's own PAW data, which differ from the ground state's."}, "notes": ["The gradients are for atoms at rest. Vzz is the tensor's principal value of largest size. A coupling is the size of eQVzz/h, for the isotope's tabulated quadrupole moment Q (Stone, IAEA, INDC(NDS)-0833, 2021). A site's number counts its element's sites in the structure's order.", "Spin–orbit coupling is left out, which can move the gradients at and beside Ir and Sn. In our tests it moved some heavy elements' by next to nothing, and Bi's in Bi₂Se₃ by over half.", "The remaining notes are on the crystal's structure and ground state.", "r²SCAN puts grey tin, the reference for Sn, about 0.1 eV per atom too far below white tin, the metal (against the real difference in Mehl et al., arXiv:2010.07168). So a metal's formation energy can be about 0.1 eV too high for each Sn atom, as our fit to measured intermetallics also finds, with a wide scatter. That changes its energy above the hull only where elemental Sn is a competing phase."], "caution": "Some of these results are doubtful; see the notes after them.", "structure": {"cell": {"a": 4.346, "b": 23.226, "c": 4.45}, "sites": [["Y", "4i", 0, 0.1774, 0], ["Ir", "2c", 0.5, 0, 0.5], ["Sn", "4i", 0, 0.4305, 0], ["Sn", "4j", 0, 0.0714, 0.5], ["Sn", "4j", 0, 0.2928, 0.5]], "relaxed_in": "r²SCAN", "starting_structure": "a calculated one, made by putting other elements into a structure from the Materials Project or the Crystallography Open Database and relaxing it with the learned potential PET-OMat"}, "values": {"sites": {"Y": {"Vzz_1e21_V_per_m2": 1.22, "asymmetry": 0.46}, "Ir": {"Vzz_1e21_V_per_m2": -3.97, "asymmetry": 0.28, "Vzz_axis": "along c", "isotope": "191Ir", "quadrupole_coupling_size_MHz": 78.4, "highest_NQR_line_MHz": 39.7}, "Sn1": {"Vzz_1e21_V_per_m2": 13.8, "asymmetry": 0.58}, "Sn2": {"Vzz_1e21_V_per_m2": 13.7, "asymmetry": 0.62}, "Sn3": {"Vzz_1e21_V_per_m2": -16.7, "asymmetry": 0.84}}}, "ground_state": {"method": "r²SCAN", "program": "dft", "energy_above_hull_meV_per_atom": 46, "magnetic_order": "none"}, "notes_on_the_results": {"notes": ["At Ir, a coarser mesh of k-points changes the gradient by 7%.", "By Löwdin's projections in the DFT code, Ir's d orbitals hold 8.28 electrons, and dxy + dx²−y² − (dxz + dyz)/2 − dz² is 0.00, with z along the axis of Vzz. These counts move charge from anions to cations, so they compare only between sites with like neighbours, and to about 0.03 electron. A positive imbalance makes Vzz more positive, but uneven p orbitals, which aren't counted, often outweigh it.", "The gradient at Ir is less sure than the known error says.", "At Y, Sn1, Sn2 and Sn3, a coarser mesh of k-points may change the gradient by up to a quarter, or by 0.04 × 10²¹ V/m² where it is small.", "Where the asymmetry is near 1, Vzz's sign and axis say little."]}, "run_times": {"this_property": ["r²SCAN single point with electric field gradients (9 atoms, 1,760 k-points): 2.2 min on 4 vCPUs (Intel Xeon).", "r²SCAN single point with electric field gradients on a coarser k-mesh as a check (9 atoms, 800 k-points): 84 s on 4 vCPUs (Intel Xeon).", "r²SCAN single point (9 atoms, 480 k-points): 71 s on 4 vCPUs (Intel Xeon).", "Together these used 19 vCPU-minutes."]}}